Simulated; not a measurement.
{"formula": "CaSiO3", "space_group": "P-1", "property": "point defect", "of": {"defect": "interstitial H"}, "method": {"name": "HSE06 supercell at one k-point, with the atoms held where r²SCAN left them after a search in PBEsol, and corrected for its size", "program": "VASP 6.6.1, with our DFT code for the band gap and the permittivities, and pydefect 0.10.1 for the correction", "known_error": "Hydrogen's levels were 0.09 eV from measured ones on average in eight semiconductors, though in wide gaps it came out deep where a shallow state is also seen."}, "notes": ["Charges from +1 to −1 were calculated, in a supercell of 60 atoms whose images lie 9.5 Å apart. There, at one mean-value k-point, away from Γ, VASP relaxed eleven defect structures with PBEsol, and then, with r²SCAN, the best at each charge that the defect held. A relaxation stops, often at its first step in the second functional, once it is predicted to gain under 4 meV more in the first or 8 meV in the second, and that gain is counted. One that runs out of steps may have up to 50 meV left. The size correction (after Kumagai and Oba) uses a static permittivity of 6.8 to 7.3 by axis.", "Only its likeliest places were calculated, so a lower one may have been missed. Only the nearest neighbours are listed, so longer bonds may be left out.", "The remaining notes are on the crystal's structure and ground state.", "The gap in r²SCAN is typically 20 to 30% too narrow, by our tests."], "caution": "Some of these results are doubtful; see the notes after them.", "structure": {"cell": {"a": 7.075, "b": 7.32, "c": 7.925, "alpha": 103.42, "beta": 95.33, "gamma": 90.05}, "sites": [["Ca", "2i", 0.0289, 0.2509, 0.0054], ["Ca", "2i", 0.2602, 0.9235, 0.6996], ["Ca", "2i", 0.2633, 0.4293, 0.7039], ["Si", "2i", 0.2302, 0.5462, 0.3152], ["Si", "2i", 0.2308, 0.1119, 0.3149], ["Si", "2i", 0.4434, 0.7763, 0.103], ["O", "2i", 0.0346, 0.5634, 0.1983], ["O", "2i", 0.0357, 0.036, 0.1963], ["O", "2i", 0.2348, 0.1266, 0.5183], ["O", "2i", 0.2358, 0.6328, 0.5199], ["O", "2i", 0.2724, 0.3208, 0.2801], ["O", "2i", 0.2998, 0.731, 0.9288], ["O", "2i", 0.3298, 0.2267, 0.9021], ["O", "2i", 0.4063, 0.6293, 0.2296], ["O", "2i", 0.4075, 0.9877, 0.2273]], "relaxed_in": "r²SCAN", "starting_structure": "a measured one from the Crystallography Open Database"}, "values": {"host_band_gap_eV": 6.66, "stable_charges": [1, -1], "transition_levels": [{"charges": "+1/-1", "above_valence_band_eV": 4.56, "below_conduction_band_eV": 2.1}]}, "ground_state": {"method": "r²SCAN", "program": "our DFT code", "energy_above_hull_meV_per_atom": 0, "magnetic_order": "none"}, "notes_on_the_results": {"notes": ["VASP then ran HSE06 on three of the defect's structures and on the perfect cell, with the atoms held. Those are the states that were stable in r²SCAN or might become so, and the hybrid hasn't tested any other charge. The valence-band top is the perfect cell's highest level, moved by r²SCAN's step from its k-point to the true top, and the gap of 6.7 eV is HSE06's by our DFT code.", "As the Fermi level rises through the gap, the defect's charge goes from +1 to −1. (+1/−1) lies 4.56 eV above the valence-band top and 2.10 eV below the conduction-band bottom. It takes more than one electron at once (negative U), and there the charge 0 lies 1.13 eV higher.", "Counting from the valence-band top, the study from r²SCAN's energies, in the same gap, has (+1/−1) at 4.46 eV.", "At a charge of +1, it has 1 O at 1.03 Å. At a charge of −1, it has 1 Si at 1.62 Å.", "HSE06 often makes so wide a gap too narrow, by a few tenths of an eV or, in the widest, by over 2 eV, so levels may lie further from one edge or both than is given, and one just inside the true gap may be missed."]}, "run_times": {"this_property": ["Our DFT code, r²SCAN single point (30 atoms, 24 k-points): 17 s on 4 vCPUs (AMD EPYC).", "Our DFT code, HSE06 single point with band energies (30 atoms, 18 k-points, bands at 1 k-point): 2.3 min on 16 vCPUs (AMD EPYC).", "Our DFT code, r²SCAN single point with band energies (30 atoms, 48 k-points, bands at 4 k-points): 10 s on 16 vCPUs (AMD EPYC).", "Our DFT code, r²SCAN DFPT Γ-point phonons, permittivity and Born charges with their ground state (30 atoms, 24 k-points, further k-points of its own for the field's response): 79 s on 16 vCPUs (Intel Xeon).", "pydefect, finite-size charge corrections, 13 runs: 2 s each on 4 vCPUs, summing to 26 s.", "Its runs, timed or not, include those on the perfect crystal, and the semilocal search for the defect's structures."]}}